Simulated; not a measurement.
{"formula": "Zn2MnN3", "space_group": "Cmc2_1", "property": "magnetocrystalline anisotropy and orbital moments", "method": {"name": "r²SCAN with spin–orbit coupling, in the projected form, by second variation, without the spins' canting", "program": "dft", "known_error": "Our tests hardly cover such a crystal, and so don't give its error. r²SCAN has no unique form for spins that can tilt. On 60 random magnets with small cells, in the DFT code but with older PAW data and coarser k-meshes, the spin–orbit part in its multicollinear form, which we trust less, differed from the projected form's by a median of 21%, and had the other sign for 6."}, "notes": ["These values belong to the calculated collinear order, which may well not be the real one, and another order would have others.", "The anisotropy is for 0 K, and includes the dipolar energy. We haven't tested the orbital moments against measurements.", "An element's sites are numbered as they come in the structure.", "The remaining notes are on the crystal's structure and ground state.", "r²SCAN can choose the wrong magnetic order, or give one to a crystal that really has none."], "caution": "Some of these results are doubtful; see the notes after them.", "structure": {"cell": {"a": 9.449, "b": 5.494, "c": 5.17}, "sites": [["Zn", "8b", 0.1647, 0.1677, 0], ["Mn", "4a", 0, 0.3343, 0.4875], ["N", "4a", 0, 0.3613, 0.8431], ["N", "8b", 0.1522, 0.1814, 0.3894]], "relaxed_in": "r²SCAN", "starting_structure": "a calculated one from the Alexandria database"}, "values": {"anisotropy_constant_MJ_per_m3": 0.16, "anisotropy_energy_meV_per_magnetic_atom": 0.068, "easy_axis": "c", "hard_axis": "[1 −0.09 0]", "direction_is_clear_of_the_known_error": null, "orbital_moments_μB": {"spins along c": {"Mn": -0.014, "N2": -0.002}, "spins along [0.03 1 0]": {"Mn": -0.014, "N2": -0.002}}}, "ground_state": {"method": "r²SCAN", "program": "dft", "energy_above_hull_meV_per_atom": 40, "magnetic_order": "antiferromagnetic"}, "notes_on_the_results": {"notes": ["In the calculated order, spins are parallel out to 3.16 Å, and opposed in all of the Mn–Mn pairs at 4.49 Å and in none at 5.17 Å. The real crystal's pattern can be another.", "These values may be far off, even in sign, since it is an insulator whose Mn has 2 of one spin's d orbitals, and none of the other's, over 80% full.", "Spin–orbit coupling is added to the collinear state by second variation. In r²SCAN the spin moments within atomic spheres are Mn ±1.62, N1 ±0.06 μB. Without spin–orbit coupling, and on a rough k-mesh, the gap is about 0.5 eV.", "The easiest direction comes out as c. Spins along [0.03 1 0] cost 0.068 meV per magnetic atom more, and along [1 −0.09 0], the hardest, 0.191. The barrier between the first two is K = 0.164 MJ/m³. In our tests on insulators semilocal functionals have missed by as much as this K, so which direction is easiest is in some doubt. The order has less symmetry than the crystal, and this is for the domain whose spins are reversed by the shortest step along [1 −1 0] and kept by that along [110].", "In meV per magnetic atom, the energy along [0.03 1 0] less that along c is made of +0.054 from spin–orbit coupling in second variation and +0.015 from the dipolar fields between the atoms (without a sample's shape). Half the change in each element's spin–orbit energy is Zn +0.006, Mn +0.049, N −0.002. That splits what two elements cause together equally between them, and would add up to the first part if second order were exact.", "Orbital moments are means over a site's atoms, projected on orthogonalised (Löwdin) atomic orbitals, in second variation, and positive where parallel to the atom's spin.", "The dipolar part is summed over the spin density of the run without spin–orbit coupling. It leaves out each atom's field on itself, taking an atom to be all the points that lie nearest to it. With touching spheres as the atoms, it would be +0.016 meV per magnetic atom, in place of +0.015.", "In its projected form, r²SCAN sees the spin density only along the direction that is being tested, so a tilt of the spins away from that direction has no exchange field. Symmetry lets the spins cant when they lie along some of these directions. The projected form leaves out the energy of that canting, which can exceed the whole anisotropy, and reverse its sign. Second variation in the multicollinear form, which includes canting but can also give an ion a false anisotropy, above all one of spin ½, would make the whole energy along [0.03 1 0] less that along c +0.070 meV per magnetic atom, in place of +0.068.", "The finest k-mesh has 512 points, with a smearing of 0.05 eV. The directions are compared by their free energies at that smearing. The PAW data and the cutoff, of 561 eV, are the defaults of the DFT code.", "The remaining notes are on the crystal's structure and ground state.", "Without a U, the gap in r²SCAN of a compound with moments on an open d shell can be several times too narrow."]}, "run_times": {"this_property": ["r²SCAN single point (24 atoms, 64 k-points, spin-polarised): 20 s on 8 vCPUs (Intel Xeon).", "NumPy and SciPy, dipolar sum over the spin density: 8 s on 8 vCPUs (Intel Xeon).", "r²SCAN single point with force-theorem magnetic anisotropy, continued from the converged state, 3 runs (24 atoms, 64 k-points, spin-polarised): from 91 s to 7.5 min (512-point k-mesh for the non-self-consistent bands) on 8 vCPUs (Intel Xeon), summing to 15 min.", "Together these used 2.1 vCPU-hours."]}}